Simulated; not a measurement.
{"step": "RhF6* + AlCl2* → RhF5* + AlCl2F*", "face": "RhAl(110)", "about": "Part of a network of reactions for the thermal atomic layer deposition of RhAl on itself. The slab was cut from the crystal at rev-vdW-DF2's lattice (a = 2.990 Å), and is 6.4 Å thick, with its lowest 50% of atoms held and Al and Rh outermost. In rev-vdW-DF2 it had the lowest surface energy of 8 endings of 5 low-index faces that aren't polar, each in its smallest cell, at chemical potentials midway between those of the film's equilibria with its two neighbouring solids. In rev-vdW-DF2's tests of this slab with Cl, CO and an adatom, a finer k-mesh than the energies' moved an energy of adsorption by up to 0.04 eV (2.3%), a wider cell (where the site was the same) by 0.009 eV (0.5%), and more held layers by 0.06 eV (3.7%), where the percentages are of those energies' mean size.", "method": "Plane-wave PAW DFT in our DFT code. rev-vdW-DF2 made the structures and vibrations, from starts that learned potentials proposed, and r²SCAN+rVV10, optB88-vdW and RPBE are single points on those structures. optB88-vdW is close kin to rev-vdW-DF2, so their agreement shows little, and RPBE has no dispersion, so it binds large fragments too weakly. A star marks what is adsorbed. Each fragment is alone in its cell on a clean face, where a film that grows is crowded and rough. Energies are electronic, with no zero-point energy unless they say so. The slab is Al56Rh56, with its lowest 56 atoms held, in a cell of 1.77 nm² by 22.5 Å, with a dipole correction. Its k-mesh is 2×2 shifted for structures and 2×2 shifted for energies, which are extrapolated from a Gaussian smearing of 0.2 eV. Each energy had a search for lower electronic states. rev-vdW-DF2's also tested for a magnet, and the other methods have spin only where it found one. Wavenumbers are with the slab held still, so by the reduced mass the stretch of a bond to one of its atoms is too low, by up to about half where that atom is much the lighter. Reactants and products are each at their lowest found, and apart, from runs that aren't among those timed here. For a metal complex that any cycle doses, a whole silane, H2, O2, O3 and N2O, that is only among the forms in which it lands from the gas. Atoms count as bonded within 1.22 times the sum of their covalent radii plus 0.1 Å, and hollows of different stacking aren't told apart.", "search": "The learned potential PET-MAD began 18 scans and 40 guesses with the bonds half made, and refined the lowest. DFT tried 1 of the lowest paths, and a lower one may exist. Moves between sites and conformers are taken to be faster than the step. One calculator jumped between all these structures, which is the likely cause of any warning on its trajectory's energy.", "known_errors": ["Against 15 barriers of small molecules on Ru, Rh, Ir and NiAl, derived from measurements (three are those of functionals that match molecular beams, one of them RPBE), the mean absolute error was 0.41 eV (46% of the mean size) in rev-vdW-DF2, 0.50 (55%) in r²SCAN+rVV10, 0.35 (39%) in optB88-vdW and 0.16 (18%) in RPBE. On average rev-vdW-DF2 put the 7 from the gas 0.56 eV (77%) too low, the 5 splittings on the surface 0.29 eV (31%) too low and the 3 recombinations 0.28 eV (22%) too high. In rev-vdW-DF2, 29 differences between them of over 0.2 eV (0.87 on average) were 58% off, and 86% had the right sign. So rev-vdW-DF2 missed our pass mark (0.2 eV and 25%, with differences under 50% off and 85% right in sign). RPBE met it. Trends between faces are barely tested. No measured case had a halogen, a precursor or a large ligand, or was on Mo or a silicide.", "In all 26 whole reactions that were checked against tabulated enthalpies (of metal halides, carbonyls and RuO₄), all four methods put the way from the gaseous precursor to the film too far uphill, by a mean 1.6 to 1.9 eV a molecule (47% to 57% of the mean size). Their spread doesn't show this error, and how it's shared among the steps is unknown.", "A random 162 steps were searched again on PET-MAD alone, about three times as hard and from another seed. In rev-vdW-DF2 its top was over 0.1 eV lower (about 14% of a typical barrier) in 24, and that much higher in 11. Only 10 of the lower ones were converged saddles that lead to the products, and those were at most 0.5 eV lower.", "As a test of the program alone, VASP made r²SCAN+rVV10 single points on the same structures for 1099 steps of smaller fragments without spin. Its barriers differed from our DFT code's by a mean 0.004 eV (0.6% of their mean size), and by at most 0.03."], "outcome": "On the lowest proposed path DFT couldn't converge this step's saddle, so the barrier is only an estimate, which may be too high or too low. The top is no stationary point: DFT relaxed it with its reacting coordinates held where PET-MAD's path was highest, and with springs on any other bond within the adsorbate that was about to part. ", "reaction_energy_eV": {"rev-vdW-DF2": -3.94, "r²SCAN+rVV10": -4.23, "optB88-vdW": -4.08, "RPBE": -3.75, "range": "0.48 eV, 12% of their mean size (0.29 eV without RPBE)", "signs": "agree"}, "in_rev-vdW-DF2": {"apart": {"RhF6*": "Rh to 1 Al; F to 1 Al (×3)", "AlCl2*": "Al to 2 Al and 2 Rh; Cl to 1 Al", "AlCl2F*": "Al to 1 Al and 2 Rh; Cl to 1 Rh; F to 1 Al", "RhF5*": "Rh to 1 Rh; F to 1 Al (×4)"}, "at_the_top": {"bonds_to_the_slab_Å": {"Rh1–Rh(s)": [2.8], "F4–Al(s)": [1.8], "F5–Al(s)": [1.76], "F6–Al(s)": [1.76], "F7–Al(s)": [1.8], "Al8–Rh(s)": [2.37, 3.13], "Al8–Al(s)": [3.07], "Cl10–Rh(s)": [2.62]}, "own_bonds_Å": {"Rh1–F2": 1.88, "Rh1–F3": 1.88, "Rh1–F4": 2.17, "Rh1–F5": 2.27, "Rh1–F6": 2.27, "Rh1–F7": 2.17, "Al8–Cl9": 2.1, "Al8–Cl10": 2.21}, "bader_charge_e": -2.22, "bader_charges_e": {"Rh1": 1.44, "F2": -0.49, "F3": -0.49, "F4": -0.79, "F5": -0.82, "F6": -0.82, "F7": -0.8, "Al8": 2.03, "Cl9": -0.79, "Cl10": -0.7}, "work_function_eV": {"clean": 5.02, "with_it": 6.25}, "d_band_centre_of_the_bonded_atoms_when_clean_eV": -1.62, "moment_of_the_cell_μB": 0.28, "largest_move_of_a_slab_atom_Å": 0.4, "structure_Å": "Rh1 0.00 0.00 2.50; F2 1.33 -0.07 3.82; F3 -1.35 0.05 3.81; F4 -0.07 -2.13 2.13; F5 -2.06 0.18 1.55; F6 2.07 -0.17 1.57; F7 0.05 2.14 2.14; Al8 6.54 -0.32 2.12; Cl9 7.16 0.54 3.94; Cl10 4.93 -1.78 2.51; Rh(s) -0.03 0.02 -0.30; Al(s) -0.03 -2.58 0.38; Al(s) -2.52 0.95 0.03; Al(s) 2.41 -0.89 0.01; Al(s) -0.05 2.61 0.40; Al(s) 4.85 0.95 -0.10; Rh(s) 7.26 0.00 -0.12; Rh(s) 4.85 -1.72 -0.10"}}, "notes": ["RhF6* is taken as it lands from the gas, with no full bond from its Rh to the slab. A form with one may be much lower, and may be the one in which it lands on another face.", "Whatever has over nine atoms other than H is in a wider cell than the rest. Each energy is taken against its own cell's clean slab.", "In rev-vdW-DF2, r²SCAN+rVV10, optB88-vdW, RPBE the top lies below the reactants or the products, so the barrier is only the rise to the higher of those."], "run_times": ["a search for a fragment's poses with the learned potential PET-MAD (119 atoms): 1,878 s on 16 vCPUs (Intel Xeon).", "a search for a step's saddles with the learned potential PET-MAD (122 atoms): 1,911 s on 16 vCPUs (Intel Xeon).", "rev-vdW-DF2 search for a saddle and its ends in our DFT code, with the learned potential PET-MAD choosing the steps (122 atoms): 1,021 s on 16 vCPUs (AMD EPYC).", "rev-vdW-DF2 relaxation of a slab in our DFT code (112 atoms): 67 s on 16 vCPUs (AMD EPYC).", "rev-vdW-DF2 single point on a slab in our DFT code, with a search for lower electronic states, 3 runs (112 to 122 atoms): 65 to 1,089 s each on 16 vCPUs (AMD EPYC, Intel Xeon).", "r²SCAN+rVV10 single point on a slab in our DFT code, with a search for lower electronic states, 2 runs (112 to 122 atoms): 456 to 589 s each on 16 vCPUs (AMD EPYC, Intel Xeon).", "optB88-vdW single point on a slab in our DFT code, with a search for lower electronic states, 2 runs (112 to 122 atoms): 33 to 472 s each on 16 vCPUs (AMD EPYC, Intel Xeon).", "RPBE single point on a slab in our DFT code, with a search for lower electronic states, 2 runs (112 to 122 atoms): 84 to 306 s each on 16 vCPUs (Intel Xeon).", "rev-vdW-DF2 force constants of an adsorbate by finite differences in our DFT code, 2 runs (122 atoms): 667 to 909 s each on 16 vCPUs (AMD EPYC, Intel Xeon)."]}